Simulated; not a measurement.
{"formula": "GaAl(BO3)2", "space_group": "R-3", "property": "electronic permittivity and Born charges", "method": {"name": "HSE06 perturbation theory, with the ions held, on the structure from r²SCAN", "program": "dft", "known_error": "In our tests of HSE06 on 19 crystals without moments, the electronic permittivity was typically 2% from the measured one, and at worst 35% too low."}, "notes": ["The indices and the reflectance, at normal incidence, hold well below the gap and above the vibrations, and the polarisability is by Clausius and Mossotti's relation. A single permittivity is a mean over directions, and the single index and the reflectance follow from the mean electronic permittivity. The principal indices are listed lowest first, and the birefringence is their spread.", "Tensors have x along a and y in the plane of a and b, and a Born tensor is that of the atom at its site's listed position, with a row for each direction of the field.", "The structure's stability wasn't tested in HSE06.", "The remaining notes are on the crystal's structure and ground state.", "The gap in r²SCAN is typically 20 to 30% too narrow, by our tests."], "values": {"electronic_permittivity": 3.19, "refractive_index": 1.79, "principal_refractive_indices": [1.73, 1.812, 1.812], "birefringence": 0.083, "reflectance_below_the_gap": 0.079, "electronic_polarisability_Å3_per_formula_unit": 8.29, "electronic_permittivity_tensor": [[3.28, 0, 0], [0, 3.28, 0], [0, 0, 2.99]], "born_charges_e": [{"site": "Ga", "mean": 3.4, "tensor": [[3.44, 0.22, 0], [-0.22, 3.44, 0], [0, 0, 3.32]]}, {"site": "Al", "mean": 3.25, "tensor": [[3.25, -0.09, 0], [0.09, 3.25, 0], [0, 0, 3.26]]}, {"site": "B", "mean": 2.28, "tensor": [[2.82, -0.15, 0], [0.15, 2.82, 0], [0, 0, 1.2]]}, {"site": "O", "mean": -1.87, "tensor": [[-1.87, 0.38, 0.32], [0.32, -2.24, 0.14], [0.24, 0.13, -1.5]]}]}, "structure": {"cell": {"a": 4.519, "c": 13.97}, "sites": [["Ga", "3a", 0, 0, 0], ["Al", "3b", 0, 0, 0.5], ["B", "6c", 0, 0, 0.2482], ["O", "18f", 0.0094, 0.3092, 0.2482]], "relaxed_in": "r²SCAN", "starting_structure": "a calculated one from the Alexandria database"}, "ground_state": {"method": "r²SCAN", "program": "dft", "energy_above_hull_meV_per_atom": 0, "magnetic_order": "none"}, "run_times": {"this_property": ["HSE06 single point (10 atoms, 50 k-points): 6 s on 16 vCPUs (AMD EPYC).", "HSE06 DFPT permittivity and Born charges with their ground state (10 atoms, 50 k-points, further k-points of its own for the field's response): 25 s on 16 vCPUs (AMD EPYC).", "Together these used 8.3 vCPU-minutes."]}}